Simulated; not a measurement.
{"formula": "PrRu4Sb12", "space_group": "Im-3", "property": "phonon-limited electrical resistivity", "method": {"name": "An attempt at harmonic phonons and their coupling to the electrons by linear response in r²SCAN, without spin–orbit coupling, and then at the Boltzmann equation, whose result our own script scales to the converged plasma energy", "program": "our DFT code"}, "notes": ["Our DFT code relaxed the crystal again in r²SCAN, where its volume is the same. Linear response gave its harmonic phonons and their coupling to the electrons, on a mesh that stands for a supercell 16 Å wide. The electrons' smearing of 0.4 eV, with which the phonons were calculated, can hide a weak charge-density wave. For the sums over the Fermi surface, the phonons and their coupling were interpolated onto a much denser mesh.", "The remaining notes are on the crystal's structure and ground state.", "Pr is calculated as trivalent, with its 4f electrons held in the core, so their moment and levels are left out. Its PAW file is pslibrary's, regenerated with an added f projector that was set by agreement with VASP.", "The ground state's values with spin–orbit coupling are our DFT code's without it, plus the changes that VASP finds in r²SCAN, since our DFT code can't add it with our PAW files that hold 4f electrons in the core."], "caution": "Some of these results are doubtful; see the notes after them.", "structure": {"cell": {"a": 9.334}, "sites": [["Pr", "2a", 0, 0, 0], ["Ru", "8c", 0.25, 0.25, 0.25], ["Sb", "24g", 0, 0.1579, 0.341]], "relaxed_in": "r²SCAN", "starting_structure": "a calculated one from the Open Quantum Materials Database"}, "values": {"resistivity_300K_microohm_cm": null}, "ground_state": {"method": "r²SCAN", "program": "our DFT code", "energy_above_hull_meV_per_atom": 0, "magnetic_order_without_4f_moments": "none"}, "notes_on_the_results": {"notes": ["No value is given. Its Fermi surface has features that are too fine for the mesh. There were 2 runs, in which the phonons' mesh, the k-points and the Fermi surface's mesh stood for supercells of the following widths. At 16, 32 and 81 Å, the Fermi surface wasn't well resolved, and λ was 1.10. At 16, 32 and 113 Å, the same happened. No larger mesh was tried, by our limits on a calculation's memory and time.", "The run's numbers follow all the same. They may be far off.", "By the Boltzmann equation, phonons give a perfect crystal 276 μΩ cm at 300 K.", "Carriers, in r²SCAN: a plasma energy of 1.91 eV, 0.68 states per eV per atom at the Fermi level, and a root mean square speed of 0.22 × 10⁶ m/s. The density of states is averaged over much less than 0.1 eV, and a mean over that range differs from it.", "Scattering: λ = 1.10, and λ_tr = 1.20 with each collision counted by how much it turns the current. Half of λ_tr comes from phonons under 12.6 meV. The lifetime, by Drude's formula, is 4.88 fs.", "In μΩ cm, the resistivity is 1207 λ_tr over the square of the plasma energy in eV, times 0.97 for how fully 300 K excites the phonons, and times 0.71 for the rest: the current favours the states that scatter least, and the bands change within kT of the Fermi level. With only the temperature and the phonons' excitation changed, as in Ziman's formula, it rises by 0.351% per K at 300 K, and falls to 52.2 μΩ cm at 77 K, where that formula errs high. Half of the resistivity at 77 K comes from phonons under 10.1 meV.", "The mean free path, weighted by the current, is 1.94 nm. That is so short that a real crystal's resistivity would begin to saturate, below this value. A square wire 8 nm wide along an edge of the cubic cell would have 323 μΩ cm, if its walls scatter every electron diffusely. Wires in other directions may differ: in our two tests on cubic metals, they gave up to 7% more in NiAl, and about twice as much in ReO₃.", "By Drude's formula, the resistivity is scaled from the plasma energy on the Fermi surface's mesh to the converged one. The mean free path isn't scaled, and its change with the mesh isn't given. With an eighth of the points on the mesh for the Fermi surface, the resistivity comes out within 1%, and the wire's differs by under 1%. The density of states on the mesh for the Fermi surface is 22% above the converged one, so λ is probably about as much too high. The figure that is given for the states at the Fermi level is the converged one, and not the mesh's. These numbers are from the run at 16, 32 and 113 Å.", "The Fermi level lies on a narrow peak, where the density of states is 48% above its mean over about 0.2 eV either way. The smeared phonons don't feel that peak, and scattering would wash it out, so λ may be too high. The 4f moments of Pr, which would scatter the carriers too, are left out."], "on_the_method": {"known_error": "In our tests it gave 0.35 to 1.6 times the measured resistivities of 37 compounds, and typically 0.85 times, but no crystal in those tests has 4f moments. Those runs had passed the checks that this one failed."}}, "run_times": {"this_property": ["Our DFT code, r²SCAN single point, 2 runs (17 atoms): 12 s (3×3×3 k-mesh) and 29 s (6×6×6 k-mesh) on 4 vCPUs (Intel Xeon).", "Our DFT code, r²SCAN relaxation (17 atoms, 5×5×5 k-mesh, 2 steps): 7 s on 16 vCPUs (Intel Xeon).", "Our DFT code, r²SCAN DFPT electron–phonon coupling with its ground state, Boltzmann resistivity and Eliashberg equations, 2 runs (17 atoms, 4×4×4 k-mesh, 2×2×2 q-mesh): 15 min (10×10×10 fine k- and q-mesh) and 20 min (14×14×14 fine k- and q-mesh) on 60 vCPUs (AMD EPYC).", "Together these used 35 vCPU-hours."]}}